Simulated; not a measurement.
{"formula": "NaLiGe2Br6", "space_group": "C2/c", "property": "orbital make-up of the electronic states", "method": {"name": "r²SCAN+rVV10, with Löwdin's projections of the states", "program": "our DFT code", "known_error": "In our tests on 61 crystals, our DFT code and VASP agreed within 0.05 eV on a centre and 1 point on a share nine times in ten, but another choice of orbitals often changes a share by 10 to 60% of itself, and typically moves a centre by 0.1 eV, or by 0.3 for an early metal's d and 0.7 for a metal's p."}, "notes": ["Our DFT code projects the states on free atoms' orbitals, made orthogonal by Löwdin's method, and our own script averages over energy, so counts and shares are approximate.", "A shell's centre is the mean energy of the middle 80% of its filled states, over all its element's atoms, and its marks are the means around their 10% and 90% points. Its count includes its share of the bonds, so a formally empty shell has one too.", "Energies are from the valence-band top, and states are counted down to −17 eV. A shell may have gaps between its marks, so its centre is a mean and needn't be a level. Weight in a distant band can pull a mark far out, and the centre too.", "The shares of the highest filled and the lowest empty state are means over any states that are degenerate with them. Those within 0.3 eV can differ, since a flatter band nearby can outweigh that state.", "The rest of the states lies in shells that aren't named, such as most elements' outer s, or in no orbital, as between the atoms. Most metals' empty p shells aren't projected on, so their neighbours' counts and shares take in part of that weight.", "These states are calculated without spin–orbit coupling, which would split Br 4p.", "The remaining notes are on the crystal's structure and ground state.", "The gap of a halide in r²SCAN+rVV10 is typically 25 to 35% too narrow, by our tests."], "structure": {"cell": {"a": 13.205, "b": 12.305, "c": 7.403, "beta": 103.67}, "sites": [["Na", "4e", 0, 0.0861, 0.25], ["Li", "4e", 0, 0.7323, 0.25], ["Ge", "8f", 0.2443, 0.4188, 0.9496], ["Br", "8f", 0.1226, 0.2344, 0.0864], ["Br", "8f", 0.1334, 0.0732, 0.6277], ["Br", "8f", 0.126, 0.3975, 0.6279]], "relaxed_in": "r²SCAN+rVV10", "starting_structure": "a calculated one from the Alexandria database"}, "values": {"filled_shells": {"Ge 4s": {"electrons_per_atom": 1.9, "centre_eV": -5.8, "lower_mark_eV": -9.0, "upper_mark_eV": -0.2}, "Ge 4p": {"electrons_per_atom": 1.7, "centre_eV": null, "lower_mark_eV": null, "upper_mark_eV": -1.4}, "Br 4p": {"electrons_per_atom": 5.4, "centre_eV": -2.03, "lower_mark_eV": -3.8, "upper_mark_eV": -0.8}}, "shares_within_0.3_eV_of_the_valence_band_top_percent": {"Br 4p": 69, "Ge 4s": 23, "Ge 4p": 6, "the rest": 1}, "shares_within_0.3_eV_of_the_conduction_band_bottom_percent": {"Ge 4p": 69, "Br 4p": 17, "Ge 4s": 1, "the rest": 14}, "shares_of_the_highest_filled_state_percent": {"Br 4p": 69, "Ge 4s": 23, "Ge 4p": 7, "the rest": 1}, "shares_of_the_lowest_empty_state_percent": {"Ge 4p": 69, "Br 4p": 14, "Ge 4s": 1, "the rest": 16}}, "ground_state": {"method": "r²SCAN+rVV10", "program": "our DFT code", "energy_above_hull_meV_per_atom": 30, "magnetic_order": "none"}, "notes_on_the_results": {"notes": ["Part of Ge 4p lies far down, among the s bands, which pull its lower mark down to −13.5 eV, and can pull its centre too, which comes out at −3.97 eV, so neither is given as a value."]}, "run_times": {"this_property": ["Our DFT code, r²SCAN+rVV10 single point with density of states (20 atoms, 36 k-points, 392-point k-mesh for the density of states): 58 s on 16 vCPUs (Intel Xeon)."]}}